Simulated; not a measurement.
{"series": "Guests put into the same voids of amorphous Ti₃₅Al₁₅N₅₀, in which only the guest changes", "guest": "Ga", "host": "amorphous Ti₃₅Al₁₅N₅₀", "what": "One extra Ga atom, put in turn into each cell's roomiest void and the roomiest that lies 4.5 Å or more from that, and the lowest way that was found out of the place in which it comes to rest. That can be the site of a host atom, which it has pushed away. These are single hops, often uphill or with neighbours moving too, and not a path across the film.", "method": "Plane-wave PAW DFT in our DFT code, in neutral cells at the host's own lattice, with a Gaussian smearing of 0.1 eV and no vibrational terms. r²SCAN relaxed the atoms to about 0.025 eV/Å, and ran climbing-image elastic bands to 0.06, at the one k-point (¼, ¼, ¼) and without the program's default test that a top has only one unstable direction. Its energies are single points with a search for lower electronic states, on a shifted 2×2×2 mesh, with a smooth cutoff centred on 510 eV, and are extrapolated to no smearing. PBEsol and RPBE have the same structures, scaled to the host's volume in that functional, with no relaxation or search of their own, so a very low barrier can come out negative. They start from r²SCAN's state, or for a foreign guest from V to Ni afresh, with a moment on it.", "search": "The learned potential PET-MAD-S 1.6 let the guest fall, up to six times, to any lower state that it found within 2 Å or behind a barrier under 0.3 eV. It then pulled it in up to 16 directions until it rested in a well 2 Å or more away, and relaxed up to six of those paths. r²SCAN ran up to four of the lowest. From r²SCAN's start, another learned potential then made bands to up to 32 points around the guest, and r²SCAN ran up to three of the lowest. Where r²SCAN met a lower start, both searches proposed again from there, for up to six rounds in all. r²SCAN's lowest band from the last start that moves the guest 1.8 Å or more is given, with any that ends in a well preferred. In 1 of the voids a like guest's result pointed to a much lower path or site, so its path, or its whole structure with this guest in its place, was tried too, with more rounds from any lower start. ", "definitions": "The solution energy is the cell's with the guest, less the host's and that of an atom of the guest's element. Where the host relaxed to a lower state once the guest was taken out, that state is the reference (host_settled_by_eV). The barrier is the path's top over its start, and the top over the element is the sum of those two. Any settling of the glass along the path counts in its top and end. Where the guest's resting place includes the chief moves of a still lower state, which the same cell reached once a guest was taken out in another run, that one is the reference (host_settled_in_another_run_by_eV). An element's reference is its crystal, relaxed in each functional: orthorhombic (α) Ga. A rate is (kT/h) exp(−barrier/kT), with that prefactor assumed, for a guest that is already at the start. It ignores the hop back, and so is no rate of diffusion. Neighbours lie within 0.45 Å of the sum of the two covalent radii. Charges and volumes are Bader's, and are null where the program warned of unstable basins at or beside the guest, and for Be, whose charges proved erratic. Moments are Hirshfeld's, and in a host that is otherwise no magnet a small one on the cell alone may be an artefact. atoms_near lists those within 3.6 Å of the guest, by their x, y and z from it in Å. band is at the one k-point, and gives each image's distance of the guest from its start in Å, and its energy in eV. Of the other bands, an unfinished one was usually stopped as too high, so its top is no saddle, and one to no well ends under 0.05 eV below its top. band's_warnings are the program's own codes. estimated_change_at_a_relaxed_volume_eV comes from the pressures and the bulk modulus, and isn't included in any value.", "lab_check": "This missed its check. It rests on three loose measurements of Cu's activation energy, with a mark of 25% on average. The last probably includes the energy of solution, and our mean top over the element is 58% under it. We found no value that we could use for amorphous Ta–N, Ta–Si–N, Ti–Si–N, W–N or a carbide. In 32 scored cases in metallic glasses the same barrier was on average 53% off, and too low in all. So these single hops' barriers and rates shouldn't be taken for those of long-range diffusion. No solution energy was checked.", "known_errors": "Sites differ, so in nitrides and carbides a case's mean solution energy has a standard error of about 0.24 eV (34% of its typical size), and its mean barrier one of 0.23 eV (18%). In other hosts those are 0.16 eV (26%) and 0.18 eV (16%). A missed path leaves a barrier too high, and a missed site leaves a solution energy too high and usually its barrier too low. A settling of the glass that no run exposed counts as binding, and leaves a solution energy too low. The later rounds of the search lowered the first round's top by over 0.1 eV in 161 of 791 voids. In 5% of hops the motion across the top is chiefly the host's, so the barrier of the guest's own step may differ. In 15 cases, a search twice as hard from another seed moved 90 solution energies by a mean of 0.24 eV (31% of their mean size): 22 down and 14 up by over 0.1 eV, and at worst by 2.0. It moved 88 barriers by a mean of 0.29 eV (22% of their mean size): 22 down and 24 up by over 0.1 eV, and at worst by 2.5. It moved those 15 cases' mean barriers by a mean of 0.16 eV (12% of their mean size). Going from the one k-point to the mesh moved 1309 barriers of voids and vacancies by a mean of 0.05 eV (5% of their mean size), and a 3×3×3 mesh then moved 16 voids' barriers by a mean of 0.02 eV (1% of their mean size). VASP's r²SCAN, on the same structures, differed from 23 barriers by a mean of 0.005 eV (0.5% of their mean size). The test of a top's order left 13 voids' barriers unchanged, 12 of them in metallic glasses. Three more, in trial cells of nitrides, gave no comparison, as the repeat found a lower start. No larger cell was tried.", "the_host": {"cells": "3 periodic cells with no surface, chosen from four or five for a low energy and no strong Bragg peak, though so small a cell can be partly ordered or demixed. Learned potentials quenched them from the melt (NEP89, under 1 GPa, at about 400 K/ps; PET-MAD-S 1.6 at about 200 K/ps), with springs to keep hot anions from pairing. The learned PET-MAD-S 1.6 annealed each briefly and kept whichever of 430 or more local disturbances, swaps of unlike atoms among them, lowered it, and r²SCAN relaxed it to about zero stress. Such a glass can still settle further, and a deposited film can be more porous, less pure or crystalline.", "atoms_in_a_cell": {"Al": 18, "N": 60, "Ti": 42}, "in_r²SCAN_without_spin": {"density_g_cm3": 4.16, "one_cell's_rough_bulk_modulus_GPa": 170, "states_at_the_Fermi_level_per_eV_and_atom": 0.29, "mean_Bader_charges_e": {"Al": 2.34, "N": -1.94, "Ti": 1.77}}}, "over_the_voids": {"solution_energy_eV": {"count": 6, "mean": {"r²SCAN": 1.31, "PBEsol": 0.91, "RPBE": 1.41}, "r²SCAN's_range": [0.4, 2.38], "r²SCAN's_standard_error": 0.34, "methods'_agreement_beyond_0.05_eV": {"on_each_member's_sign": {"agree": 5, "disagree": 0, "too_close_to_tell": 1}, "on_each_pair's_order": {"agree": 12, "disagree": 1, "too_close_to_tell": 2}}}, "barrier_eV": {"count": 6, "mean": {"r²SCAN": 1.25, "PBEsol": 1.11}, "r²SCAN's_range": [0.54, 1.78], "r²SCAN's_standard_error": 0.18, "methods'_agreement_beyond_0.05_eV": {"on_each_member's_sign": {"agree": 6, "disagree": 0}, "on_each_pair's_order": {"agree": 9, "disagree": 5, "too_close_to_tell": 1}}}, "top_over_the_element_eV": {"count": 6, "mean": {"r²SCAN": 2.56, "PBEsol": 2.02, "RPBE": 2.53}, "r²SCAN's_range": [1.74, 3.67], "r²SCAN's_standard_error": 0.3, "methods'_agreement_beyond_0.05_eV": {"on_each_member's_sign": {"agree": 6, "disagree": 0}, "on_each_pair's_order": {"agree": 11, "disagree": 3, "too_close_to_tell": 1}}}}, "voids": [{"cell": 1, "solution_energy_eV": {"r²SCAN": 1.6, "PBEsol": 1.23, "RPBE": 1.77}, "barrier_eV": {"r²SCAN": 0.54, "PBEsol": 0.47, "RPBE": 0.42}, "top_over_the_element_eV": {"r²SCAN": 2.13, "PBEsol": 1.71, "RPBE": 2.19}, "end_over_start_eV": {"r²SCAN": -0.2, "PBEsol": -0.02, "RPBE": -0.27}, "log10_of_the_hop's_rate_per_s": {"100 °C": {"r²SCAN": 5.6, "PBEsol": 6.5, "RPBE": 7.2, "spread": 1.6}, "400 °C": {"r²SCAN": 9.1, "PBEsol": 9.6, "RPBE": 10.0, "spread": 0.9}}, "host_settled_in_another_run_by_eV": {"r²SCAN": 0.12}, "in_r²SCAN": {"start's_distance_from_the_void_Å": 0.5, "at_the_start": {"neighbours": {"N": {"count": 3, "shortest_Å": 2.07, "mean_Å": 2.1}, "Ti": {"count": 6, "shortest_Å": 2.65, "mean_Å": 2.82}}, "charge_e": 0.68, "volume_Å³": 14.0, "moment_μB": 0.0, "cell's_moment_μB": 0.3, "atoms_near": "N -0.42 -1.80 -0.94; N -1.85 -0.05 1.02; N -0.34 1.26 -1.67; Ti -2.30 -0.88 -0.98; Ti -0.75 0.56 2.59; Ti 2.09 0.60 1.72; Ti 1.44 -2.37 -0.37; N 0.57 1.98 1.99; Ti 1.21 2.29 -1.27; N 2.57 -1.18 0.76; Ti 2.92 -0.02 -0.93; Al 0.01 -1.43 -2.86; N 2.03 -1.30 -2.11; N 2.67 1.80 0.05; Al -1.95 2.27 -1.45; N -3.12 0.82 -1.57"}, "host_atoms_displaced_over_1_Å_at_the_start": {}, "rise_in_the_cell's_pressure_on_insertion_GPa": -0.01, "estimated_change_at_a_relaxed_volume_eV": {"solution_energy": 0.0, "barrier": -0.01}, "at_the_top": {"neighbours": {"Al": {"count": 1, "shortest_Å": 2.79, "mean_Å": 2.79}, "N": {"count": 2, "shortest_Å": 2.03, "mean_Å": 2.08}, "Ti": {"count": 4, "shortest_Å": 2.52, "mean_Å": 2.72}}, "charge_e": 0.58, "volume_Å³": 15.3, "moment_μB": 0.0, "cell's_moment_μB": 0.8, "atoms_near": "N -0.41 -0.55 -1.91; N 0.83 -1.96 0.19; N -2.07 1.18 0.01; N 2.45 0.17 -0.48; Ti -0.87 1.86 1.47; Ti 1.55 -1.17 -1.66; Al 1.99 -1.29 1.47; Ti 2.12 1.82 0.72; Ti -2.17 0.49 -1.89; Al -0.85 -2.80 0.35; N -1.85 -1.83 1.55; Al -2.98 -0.33 0.76; N 0.54 3.14 0.90; N 1.19 -1.00 3.08"}, "moving_most_across_the_top": "Al, 2.8 Å from the guest", "at_the_end": {"neighbours": {"Al": {"count": 1, "shortest_Å": 2.63, "mean_Å": 2.63}, "N": {"count": 2, "shortest_Å": 1.95, "mean_Å": 1.96}, "Ti": {"count": 3, "shortest_Å": 2.5, "mean_Å": 2.72}}, "charge_e": 0.56, "volume_Å³": 15.2, "moment_μB": 0.0}, "jump_Å": 2.6, "neighbours_left_behind": 6, "other_atoms_that_moved_over_1_Å": ["Al 1.2"], "band": [[0.0, 0.0], [0.6, 0.17], [1.3, 0.45], [1.7, 0.51], [1.8, 0.4], [2.4, 0.08], [2.6, -0.28]], "other_bands'_tops_eV": ["0.51", "1.72 (unfinished)", "2.23 (unfinished)", "1.29 (unfinished)"], "moved_with_spin": false, "rise_in_the_cell's_pressure_from_start_to_top_GPa": 0.55}}, {"cell": 1, "solution_energy_eV": {"r²SCAN": 0.62, "PBEsol": 0.25, "RPBE": 0.76}, "barrier_eV": {"r²SCAN": 1.13, "RPBE": 0.99}, "top_over_the_element_eV": {"r²SCAN": 1.74, "PBEsol": 1.37, "RPBE": 1.75}, "end_over_start_eV": {"r²SCAN": 0.3, "PBEsol": 0.57, "RPBE": 0.34}, "log10_of_the_hop's_rate_per_s": {"100 °C": {"r²SCAN": -2.3, "PBEsol": -2.3, "RPBE": -0.5, "spread": 1.8}, "400 °C": {"r²SCAN": 4.7, "PBEsol": 4.8, "RPBE": 5.7, "spread": 1.0}}, "in_r²SCAN": {"start's_distance_from_the_void_Å": 0.8, "at_the_start": {"neighbours": {"Al": {"count": 3, "shortest_Å": 2.75, "mean_Å": 2.8}, "N": {"count": 3, "shortest_Å": 1.99, "mean_Å": 2.03}, "Ti": {"count": 2, "shortest_Å": 2.52, "mean_Å": 2.7}}, "charge_e": 0.73, "volume_Å³": 14.6, "moment_μB": 0.0, "atoms_near": "N -0.90 1.45 -1.02; N -1.77 -0.99 -0.02; N 0.98 0.91 1.57; Ti 2.45 0.37 -0.45; Al -1.51 -1.25 1.93; Al -2.58 0.59 -0.87; Al 0.14 1.26 -2.57; Ti -0.80 -2.36 -1.45; N 2.51 -1.19 0.76; N 0.16 -1.88 2.49; Al -0.84 3.09 -0.14; N 2.00 1.23 -2.20; Ti 1.77 -2.78 -0.22; Ti 0.58 -0.11 3.40; Al 0.55 2.55 2.34"}, "host_atoms_displaced_over_1_Å_at_the_start": {}, "rise_in_the_cell's_pressure_on_insertion_GPa": 0.57, "estimated_change_at_a_relaxed_volume_eV": {"solution_energy": -0.02, "barrier": -0.01}, "at_the_top": {"neighbours": {"Al": {"count": 1, "shortest_Å": 2.52, "mean_Å": 2.52}, "N": {"count": 2, "shortest_Å": 2.1, "mean_Å": 2.23}, "Ti": {"count": 5, "shortest_Å": 2.44, "mean_Å": 2.83}}, "charge_e": 0.06, "volume_Å³": 16.9, "moment_μB": 0.0, "atoms_near": "N -1.17 1.70 0.37; N 1.49 1.70 -0.66; Ti -1.28 -2.07 0.02; Ti 1.92 0.94 1.32; Al -0.44 2.13 -1.27; N -2.21 -0.69 1.29; N -1.27 0.81 -2.30; Ti 1.37 -2.29 1.23; Al 1.40 -2.05 -1.68; Al -2.86 0.91 0.53; Ti -0.69 -0.99 -2.83; N 2.09 -0.74 2.23; Ti 2.82 0.11 -1.43; N 0.40 -3.29 -0.32; N -2.08 -2.19 -1.73"}, "moving_most_across_the_top": "the guest", "at_the_end": {"neighbours": {"Al": {"count": 2, "shortest_Å": 2.48, "mean_Å": 2.55}, "N": {"count": 1, "shortest_Å": 2.17, "mean_Å": 2.17}, "Ti": {"count": 5, "shortest_Å": 2.5, "mean_Å": 2.6}}, "charge_e": -0.97, "volume_Å³": 21.2, "moment_μB": 0.0}, "jump_Å": 2.45, "neighbours_left_behind": 5, "other_atoms_that_moved_over_1_Å": [], "band": [[0.0, 0.0], [0.4, 0.27], [0.9, 0.66], [1.6, 1.07], [2.0, 0.88], [2.3, 0.5], [2.5, 0.34], [2.5, 0.22], [2.5, 0.34], [2.5, 0.33]], "band's_warnings": ["neb_end_point"], "other_bands'_tops_eV": ["1.37", "2.46 (unfinished)", "1.75 (unfinished)", "1.80 (unfinished)"], "moved_with_spin": false, "rise_in_the_cell's_pressure_from_start_to_top_GPa": 0.2}}, {"cell": 2, "solution_energy_eV": {"r²SCAN": 2.38, "PBEsol": 1.97, "RPBE": 2.31}, "barrier_eV": {"r²SCAN": 1.3, "PBEsol": 1.5, "RPBE": 1.24}, "top_over_the_element_eV": {"r²SCAN": 3.67, "PBEsol": 3.47, "RPBE": 3.55}, "end_over_start_eV": {"r²SCAN": 0.07, "PBEsol": 0.21, "RPBE": 0.11}, "log10_of_the_hop's_rate_per_s": {"100 °C": {"r²SCAN": -4.6, "PBEsol": -7.3, "RPBE": -3.8, "spread": 3.5}, "400 °C": {"r²SCAN": 3.4, "PBEsol": 1.9, "RPBE": 3.9, "spread": 2.0}}, "in_r²SCAN": {"start's_distance_from_the_void_Å": 0.2, "at_the_start": {"neighbours": {"Al": {"count": 3, "shortest_Å": 2.59, "mean_Å": 2.73}, "N": {"count": 2, "shortest_Å": 2.02, "mean_Å": 2.04}, "Ti": {"count": 5, "shortest_Å": 2.51, "mean_Å": 2.78}}, "charge_e": 0.57, "volume_Å³": 12.8, "moment_μB": 0.0, "atoms_near": "N -0.96 1.58 0.80; N 1.09 -0.26 1.73; Ti -0.98 -1.89 -1.33; N -2.41 -0.63 -0.50; Ti 2.53 0.23 0.14; N -0.33 -2.51 0.39; Al -0.27 -1.62 2.00; Al -0.08 2.73 -0.40; Ti 0.80 1.81 2.02; Al -2.25 1.07 -1.37; Ti 1.66 -1.16 -2.03; N -0.77 2.03 -2.01; N 1.76 2.37 0.34; N 2.33 0.74 -1.82; N -0.13 -0.99 -2.91; Ti -2.80 0.70 1.20; N -1.91 -1.01 2.66; N 2.91 -1.79 -0.34; Ti 1.40 -3.17 -0.12"}, "host_atoms_displaced_over_1_Å_at_the_start": {}, "rise_in_the_cell's_pressure_on_insertion_GPa": 1.13, "estimated_change_at_a_relaxed_volume_eV": {"solution_energy": -0.03, "barrier": -0.08}, "at_the_top": {"neighbours": {"Al": {"count": 1, "shortest_Å": 2.45, "mean_Å": 2.45}, "N": {"count": 2, "shortest_Å": 2.05, "mean_Å": 2.19}, "Ti": {"count": 5, "shortest_Å": 2.44, "mean_Å": 2.65}}, "charge_e": -0.01, "volume_Å³": 17.0, "moment_μB": 0.0, "atoms_near": "N -1.44 -1.44 0.20; N 0.07 0.37 2.31; Ti 2.03 1.29 -0.45; Al -1.35 -0.78 1.89; Ti 0.93 -0.48 -2.28; Ti -0.09 -2.65 -0.56; Ti -1.93 -0.94 -1.72; N 2.62 -0.56 -0.92; Ti -0.05 2.38 1.55; N -1.80 2.54 0.47; N 1.47 1.59 -2.35; N -0.91 -0.08 -3.15; Ti 2.08 0.84 2.39; N 0.93 3.25 -0.06; N -3.26 0.28 -0.90; N 2.37 -1.34 2.19; Al 0.79 -1.21 3.21"}, "moving_most_across_the_top": "the guest", "at_the_end": {"neighbours": {"Al": {"count": 2, "shortest_Å": 2.62, "mean_Å": 2.73}, "N": {"count": 3, "shortest_Å": 1.92, "mean_Å": 1.99}, "Ti": {"count": 5, "shortest_Å": 2.44, "mean_Å": 2.77}}, "charge_e": 0.76, "volume_Å³": 11.8, "moment_μB": 0.0, "cell's_moment_μB": 0.2}, "jump_Å": 3.13, "neighbours_left_behind": 6, "other_atoms_that_moved_over_1_Å": [], "band": [[0.0, 0.0], [0.2, 0.5], [0.3, 0.43], [0.5, 0.75], [0.8, 1.29], [1.3, 1.4], [1.7, 1.13], [2.4, 0.81], [2.8, 0.69], [3.0, 0.64], [3.1, 0.15]], "other_bands'_tops_eV": ["1.48", "1.22 (to no well)", "1.22 (to no well)", "1.70 (unfinished)"], "moved_with_spin": false, "rise_in_the_cell's_pressure_from_start_to_top_GPa": 1.04}}, {"cell": 2, "solution_energy_eV": {"r²SCAN": 2.14, "PBEsol": 1.68, "RPBE": 2.11}, "barrier_eV": {"RPBE": 1.02}, "top_over_the_element_eV": {"r²SCAN": 3.26, "PBEsol": 2.8, "RPBE": 3.12}, "end_over_start_eV": {"r²SCAN": 1.05, "PBEsol": 1.24, "RPBE": 1.12}, "log10_of_the_hop's_rate_per_s": {"100 °C": {"r²SCAN": -2.2, "PBEsol": -2.2, "RPBE": -0.8, "spread": 1.4}, "400 °C": {"r²SCAN": 4.8, "PBEsol": 4.8, "RPBE": 5.5, "spread": 0.7}}, "host_settled_in_another_run_by_eV": {"r²SCAN": 0.14}, "in_r²SCAN": {"start's_distance_from_the_void_Å": 2.8, "at_the_start": {"neighbours": {"Al": {"count": 4, "shortest_Å": 2.57, "mean_Å": 2.68}, "N": {"count": 3, "shortest_Å": 1.97, "mean_Å": 2.0}, "Ti": {"count": 3, "shortest_Å": 2.46, "mean_Å": 2.68}}, "charge_e": 0.72, "volume_Å³": 11.9, "moment_μB": 0.0, "atoms_near": "N -0.91 1.28 -1.18; N -0.85 -1.79 -0.08; N -1.22 0.46 1.58; Ti 1.33 -2.03 -0.38; Al -2.29 1.16 0.21; Ti 0.44 0.90 2.49; N 0.79 -0.85 -2.43; Al -1.66 -1.39 1.61; Al 0.53 2.57 -0.68; Al -0.87 -0.07 -2.61; N 1.22 2.34 1.18; Ti 2.66 0.78 0.81; N 2.94 -0.79 -0.54; Al 2.29 0.20 -2.08; N 2.12 -0.40 2.27; N 2.17 2.01 -1.49"}, "host_atoms_displaced_over_1_Å_at_the_start": {"Al": 2, "N": 2}, "rise_in_the_cell's_pressure_on_insertion_GPa": 1.69, "estimated_change_at_a_relaxed_volume_eV": {"solution_energy": -0.13, "barrier": -0.07}, "at_the_top": {"neighbours": {"Al": {"count": 2, "shortest_Å": 2.42, "mean_Å": 2.48}, "N": {"count": 3, "shortest_Å": 1.83, "mean_Å": 1.89}, "Ti": {"count": 1, "shortest_Å": 2.94, "mean_Å": 2.94}}, "charge_e": 1.51, "volume_Å³": 9.3, "moment_μB": 0.0, "cell's_moment_μB": 0.7, "atoms_near": "N 0.06 -1.51 1.03; N 0.07 1.83 0.10; N 1.59 -0.48 -1.11; Al 0.27 -0.22 -2.39; N -2.40 0.42 0.59; Al -1.19 1.68 1.51; N -1.51 -0.59 -1.99; Ti 2.29 -1.69 0.75; Al -0.62 -0.99 2.71; N -0.25 0.84 2.84; Al -0.70 -2.99 0.26; Al 1.60 2.85 0.46; Ti -3.01 -1.19 -0.69; Al 3.20 0.52 -1.03; Ti -1.87 1.33 -2.77"}, "moving_most_across_the_top": "the guest", "at_the_end": {"neighbours": {"Al": {"count": 3, "shortest_Å": 2.39, "mean_Å": 2.57}, "N": {"count": 4, "shortest_Å": 1.84, "mean_Å": 1.95}, "Ti": {"count": 1, "shortest_Å": 2.76, "mean_Å": 2.76}}, "charge_e": 1.52, "volume_Å³": 8.6, "moment_μB": 0.0, "cell's_moment_μB": 0.0}, "jump_Å": 2.07, "neighbours_left_behind": 5, "other_atoms_that_moved_over_1_Å": [], "band": [[0.0, 0.0], [0.3, 0.35], [0.9, 0.92], [1.5, 1.17], [1.9, 1.05], [2.0, 0.66], [2.0, 0.81], [2.1, 1.1]], "band's_warnings": ["neb_end_point"], "other_bands'_tops_eV": ["1.46", "1.57", "2.13", "1.30 (to no well)", "1.64 (unfinished)", "2.19 (unfinished)"], "moved_with_spin": false, "rise_in_the_cell's_pressure_from_start_to_top_GPa": 0.57}}, {"cell": 3, "solution_energy_eV": {"r²SCAN": 0.75, "PBEsol": 0.34, "RPBE": 0.71}, "barrier_eV": {"r²SCAN": 1.64, "PBEsol": 1.39, "RPBE": 1.53}, "top_over_the_element_eV": {"r²SCAN": 2.39, "PBEsol": 1.74, "RPBE": 2.24}, "end_over_start_eV": {"r²SCAN": 1.52, "PBEsol": 1.31, "RPBE": 1.42}, "log10_of_the_hop's_rate_per_s": {"100 °C": {"r²SCAN": -9.2, "PBEsol": -5.9, "RPBE": -7.8, "spread": 3.3}, "400 °C": {"r²SCAN": 0.9, "PBEsol": 2.7, "RPBE": 1.7, "spread": 1.8}}, "in_r²SCAN": {"start's_distance_from_the_void_Å": 1.9, "at_the_start": {"neighbours": {"N": {"count": 1, "shortest_Å": 2.12, "mean_Å": 2.12}, "Ti": {"count": 7, "shortest_Å": 2.68, "mean_Å": 2.84}}, "charge_e": -0.29, "volume_Å³": 20.6, "moment_μB": 0.0, "cell's_moment_μB": 0.7, "atoms_near": "N 0.33 2.08 -0.20; N -1.78 -1.83 -0.56; Ti -2.68 -0.01 -0.03; Ti 0.32 -0.22 2.70; Ti -0.56 2.14 1.63; N 1.80 -1.17 1.76; Ti 2.44 0.78 1.20; Ti -1.67 2.09 -1.03; Ti 2.26 -1.83 -0.01; Al 0.99 2.25 -1.88; Ti -0.23 -2.87 -1.13; N -2.53 0.47 -1.93; N 1.60 -1.96 -2.08; N -2.48 1.93 0.98; N 3.32 -0.02 -0.53; N 1.31 1.60 2.72; Al 2.67 -0.40 -2.24; N -1.33 0.77 3.18"}, "host_atoms_displaced_over_1_Å_at_the_start": {"N": 1, "Ti": 1}, "rise_in_the_cell's_pressure_on_insertion_GPa": 1.73, "estimated_change_at_a_relaxed_volume_eV": {"solution_energy": -0.08, "barrier": 0.01}, "at_the_top": {"neighbours": {"Al": {"count": 2, "shortest_Å": 2.65, "mean_Å": 2.72}, "N": {"count": 2, "shortest_Å": 1.95, "mean_Å": 2.05}, "Ti": {"count": 5, "shortest_Å": 2.57, "mean_Å": 2.81}}, "charge_e": 0.19, "volume_Å³": 16.8, "moment_μB": 0.0, "cell's_moment_μB": 1.3, "atoms_near": "N -0.59 0.00 -1.86; N -1.46 -1.26 0.94; Ti 1.58 1.53 1.32; Al -2.29 -0.53 -1.22; Ti 2.24 -1.16 0.88; Ti -1.33 1.93 -1.30; Al -0.13 -1.51 2.34; N 1.06 0.02 2.59; N -2.71 0.93 -0.02; Ti 1.03 -1.14 -2.43; N 2.31 -1.74 -0.99; N 1.00 -2.67 1.42; N 3.10 0.71 0.34; Al -2.83 -0.12 1.55; Ti -1.70 2.36 1.47; N 0.09 2.70 1.96; N -1.87 0.88 2.83; Ti 1.00 -3.42 -0.49"}, "moving_most_across_the_top": "Al, 2.6 Å from the guest", "at_the_end": {"neighbours": {"Al": {"count": 2, "shortest_Å": 2.75, "mean_Å": 2.77}, "N": {"count": 2, "shortest_Å": 1.97, "mean_Å": 2.0}, "Ti": {"count": 5, "shortest_Å": 2.59, "mean_Å": 2.84}}, "charge_e": null, "moment_μB": 0.0, "cell's_moment_μB": 1.1}, "jump_Å": 2.85, "neighbours_left_behind": 5, "other_atoms_that_moved_over_1_Å": ["Al 1.2"], "band": [[0.0, 0.0], [0.8, 0.14], [1.5, 0.59], [2.1, 1.19], [2.7, 1.58], [2.8, 1.53], [2.9, 1.45]], "other_bands'_tops_eV": ["2.15 (unfinished)", "2.22 (unfinished)", "4.20 (unfinished)", "4.83 (unfinished)"], "moved_with_spin": false, "rise_in_the_cell's_pressure_from_start_to_top_GPa": -0.06}}, {"cell": 3, "solution_energy_eV": {"r²SCAN": 0.4, "PBEsol": 0.01, "RPBE": 0.8}, "barrier_eV": {"r²SCAN": 1.78, "PBEsol": 1.05, "RPBE": 1.55}, "top_over_the_element_eV": {"r²SCAN": 2.18, "PBEsol": 1.06, "RPBE": 2.35}, "end_over_start_eV": {"r²SCAN": 1.53, "PBEsol": 0.8, "RPBE": 1.34}, "log10_of_the_hop's_rate_per_s": {"100 °C": {"r²SCAN": -11.1, "PBEsol": -1.3, "RPBE": -8.0, "spread": 9.8}, "400 °C": {"r²SCAN": -0.1, "PBEsol": 5.3, "RPBE": 1.6, "spread": 5.4}}, "in_r²SCAN": {"start's_distance_from_the_void_Å": 3.2, "at_the_start": {"neighbours": {"N": {"count": 4, "shortest_Å": 1.98, "mean_Å": 2.09}, "Ti": {"count": 5, "shortest_Å": 2.62, "mean_Å": 2.83}}, "charge_e": 0.71, "volume_Å³": 14.4, "moment_μB": 0.0, "cell's_moment_μB": 0.1, "atoms_near": "N -1.48 0.88 -0.98; N 1.27 1.58 -0.04; N -0.16 0.52 2.02; N -1.36 -1.80 -0.20; Ti 0.50 -2.56 0.17; Ti -0.53 2.61 -0.38; Ti 1.79 1.23 1.94; Ti 2.75 0.56 -0.87; Ti -2.91 -0.49 -0.43; Al 1.09 -0.92 -2.64; N -0.18 -2.45 2.15; Ti -1.90 -1.28 -2.56; Al -2.01 -2.41 1.52; Ti -0.63 -0.85 3.33; Al -1.29 1.89 2.71; N -1.55 3.03 1.14"}, "host_atoms_displaced_over_1_Å_at_the_start": {"Ti": 2}, "rise_in_the_cell's_pressure_on_insertion_GPa": -0.44, "estimated_change_at_a_relaxed_volume_eV": {"solution_energy": 0.0, "barrier": -0.05}, "at_the_top": {"neighbours": {"Al": {"count": 1, "shortest_Å": 2.59, "mean_Å": 2.59}, "N": {"count": 2, "shortest_Å": 1.87, "mean_Å": 1.94}, "Ti": {"count": 4, "shortest_Å": 2.65, "mean_Å": 2.77}}, "charge_e": 0.45, "volume_Å³": 15.6, "moment_μB": 0.0, "cell's_moment_μB": 2.6, "atoms_near": "N -1.78 0.22 0.56; N 1.10 0.86 1.42; Al 0.99 -1.80 -1.57; Ti -0.91 1.86 1.66; Ti 2.62 -0.21 0.49; N -0.61 -1.20 -2.33; N 2.33 -0.45 -1.58; Ti -1.95 -1.92 -0.80; Ti 1.67 1.53 -1.83; N 1.05 2.87 -0.53; N 1.34 -2.87 -0.08; N -1.56 -2.55 1.29; Al -1.02 0.41 -3.16; N -1.77 2.90 0.06; Ti -3.12 1.42 -0.25; Ti -2.92 -1.00 1.54; N -2.43 1.20 -2.21; Ti 1.93 2.65 1.33; N -0.51 0.36 3.52; N 0.25 1.83 -3.07"}, "moving_most_across_the_top": "the guest", "at_the_end": {"neighbours": {"Al": {"count": 2, "shortest_Å": 2.86, "mean_Å": 2.86}, "N": {"count": 2, "shortest_Å": 1.89, "mean_Å": 2.01}, "Ti": {"count": 6, "shortest_Å": 2.54, "mean_Å": 2.92}}, "charge_e": 0.77, "volume_Å³": 12.7, "moment_μB": 0.0, "cell's_moment_μB": 2.4}, "jump_Å": 2.27, "neighbours_left_behind": 5, "other_atoms_that_moved_over_1_Å": [], "band": [[0.0, 0.0], [0.1, 0.19], [0.2, 0.37], [0.2, 0.41], [0.2, 0.45], [0.2, 0.44], [0.2, 0.44], [0.4, 0.71], [1.1, 1.25], [1.7, 1.79], [2.3, 1.53]], "other_bands'_tops_eV": ["1.79", "2.47 (unfinished)", "3.06 (unfinished)", "4.45 (unfinished)"], "moved_with_spin": false, "rise_in_the_cell's_pressure_from_start_to_top_GPa": -1.1}}], "run_times": ["a search for paths on the learned potential PET-MAD-S 1.6 (121 atoms): 3,045 s on 16 vCPUs (AMD EPYC).", "r²SCAN relaxations and elastic bands in our DFT code, for a guest in a void, 21 runs (121 atoms): 23 to 126 s each on one H100.", "searches for saddles and their ends with a learned potential, and not DFT, 10 runs (121 atoms): 27 to 112 s each on one shared H100.", "searches for lower electronic states, and single points in r²SCAN, PBEsol and RPBE, in our DFT code, 7 runs (120 to 121 atoms): 42 to 174 s each on one H100.", "a search for paths on the learned potential PET-MAD-S 1.6, 4 runs (121 atoms): 1,677 to 4,011 s each on 4 vCPUs (AMD EPYC).", "r²SCAN relaxation of an element's crystal in our DFT code (4 atoms): 23 s on 8 vCPUs (AMD EPYC).", "PBEsol relaxation of an element's crystal in our DFT code (4 atoms): 18 s on 8 vCPUs (AMD EPYC).", "RPBE relaxation of an element's crystal in our DFT code (4 atoms): 18 s on 8 vCPUs (AMD EPYC).", "searches for lower electronic states, and single points in r²SCAN, PBEsol and RPBE, in our DFT code, 2 runs (120 atoms): 34 to 71 s each on one H200."]}